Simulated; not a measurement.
{"formula": "Nb2O3", "space_group": "R-3", "property": "dielectric response", "method": {"name": "r²SCAN perturbation theory, at 0 K", "program": "dft", "known_error": "In our tests against measurements, in r²SCAN, electronic permittivities over 5, in transition metals' compounds, were typically 16% too high (12 crystals), and static ones from 20 to 40 were 16% off (20, mostly measured at room temperature)."}, "notes": ["The indices and the reflectance, at normal incidence, hold well below the gap and above the vibrations, and the polarisability is by Clausius and Mossotti's relation. A single permittivity is a mean over directions, and the single index and the reflectance follow from the mean electronic permittivity. The principal indices are listed lowest first, and the birefringence is their spread.", "Tensors have x along a and y in the plane of a and b, and a Born tensor is that of the atom at its site's listed position, with a row for each direction of the field. An element's sites are numbered in the structure's order.", "The listed frequencies are harmonic, at Γ and transverse, with each degenerate set given once. Stability away from Γ wasn't calculated."], "caution": "Some of these results are doubtful; see the notes after them.", "values": {"static_permittivity": 26.5, "electronic_permittivity": 16.7, "ionic_permittivity": 9.81, "refractive_index": 4.08, "principal_refractive_indices": [3.012, 4.523, 4.523], "birefringence": 1.51, "reflectance_below_the_gap": 0.368, "electronic_polarisability_Å3_per_formula_unit": 13.7, "static_permittivity_tensor": [[31.8, 0, 0], [0, 31.8, 0], [0, 0, 15.9]], "electronic_permittivity_tensor": [[20.5, 0, 0], [0, 20.5, 0], [0, 0, 9.07]], "born_charges_e": [{"site": "Nb1", "mean": 7.36, "tensor": [[8.82, 1.67, 0], [-1.67, 8.82, 0], [0, 0, 4.45]]}, {"site": "Nb2", "mean": 3.1, "tensor": [[1.27, -0.47, 0.66], [-0.44, 4.57, -1.22], [-0.43, -0.1, 3.46]]}, {"site": "O1", "mean": -2.48, "tensor": [[-2.34, 1.74, 1.1], [1.41, -1.34, -1.33], [0.54, 0.41, -3.76]]}, {"site": "O2", "mean": -3.08, "tensor": [[-0.85, -1.0, 0.4], [0.42, -7.19, 2.17], [-0.21, 0.81, -1.18]]}], "infrared_active_frequencies_cm-1": [193, 197, 237, 261, 277, 295, 312, 323, 374, 375, 393, 403, 438, 445, 519, 523, 644, 719], "permittivity_that_each_adds": [0.38, 0.04, 0.17, 0.67, 0.16, 0.01, 0.49, 0.06, 0.06, 0.59, 0.43, 0.3, 0.93, 0.07, 1.91, 0.71, 2.81, 0.0], "other_optical_frequencies_cm-1": [139, 149, 161, 189, 232, 261, 274, 287, 307, 336, 368, 405, 415, 437, 444, 452, 516, 543, 665, 708], "highest_polar_longitudinal_frequency_cm-1": 723}, "structure": {"cell": {"a": 8.07, "c": 14.524}, "sites": [["Nb", "6c", 0, 0, 0.2218], ["Nb", "18f", 0.0204, 0.2087, 0.4225], ["O", "18f", 0.0228, 0.202, 0.6757], ["O", "18f", 0.0814, 0.2402, 0.1636]], "relaxed_in": "r²SCAN", "starting_structure": "a guess, made by putting other elements into another crystal's structure, and relaxing or resizing it with learned potentials"}, "ground_state": {"method": "r²SCAN", "program": "dft", "energy_above_hull_meV_per_atom": 0, "magnetic_order": "none"}, "notes_on_the_results": {"notes": ["The k-mesh may be coarse for the vibrations. It wasn't refined further, since a small error in their forces would change the static permittivity by under 4%.", "The least direct gap is only 0.38 eV in r²SCAN, whose gaps are usually too narrow, so the electronic permittivity and the figures that grow with it may be too large. In our tests r²SCAN's ε∞ was 7% above measurement in GaAs, but 29% in Cu₂O, whose band edge has d states.", "Of the 9.81 that the ions add to the mean permittivity, 2.81 comes from the vibration at 644 cm⁻¹ (kinetic energy 93% O), 1.91 from that at 519 cm⁻¹ (96% O) and 0.93 from that at 438 cm⁻¹ (90% O and 10% Nb). The lowest vibration that adds 0.1 or more is at 193 cm⁻¹ (88% Nb and 12% O), and adds 0.38. The polar vibrations' mean frequency, weighted by what each adds and taken over inverse squares, is 395 cm⁻¹.", "The lowest optical vibration's kinetic energy is 77% Nb and 23% O, and the highest one's 99% O.", "With so narrow a gap the electronic permittivity can be far off.", "The structure's symmetry forbids piezoelectricity.", "The remaining notes are on the crystal's structure and ground state.", "In r²SCAN, a gap as narrow as this crystal's is often half the real one, or less."]}, "run_times": {"this_property": ["r²SCAN DFPT Γ-point phonons, permittivity and Born charges with their ground state (20 atoms, 162 k-points, further k-points of its own for the field's response): 2.0 min on 16 vCPUs (AMD EPYC)."]}}